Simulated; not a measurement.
{"formula": "Cu3(TeO3)2Br2", "space_group": "C2/m", "property": "a calculation that gave no result", "of": {"calculation": "magnetocrystalline anisotropy", "settings": {"functional": "r2SCAN", "self-consistent": false}}, "method": {"name": "magnetocrystalline anisotropy, for the crystal as relaxed in r²SCAN+U+rVV10 (U = 3 eV on Cu)", "program": "dft"}, "notes": ["The remaining notes are on the crystal's structure and ground state.", "In our tests on ten oxides and oxychlorides of divalent Cu, the gap in r²SCAN with a U missed measured ones by 0.4 eV on average, and was from 1.0 too narrow to 0.4 too wide.", "r²SCAN+U+rVV10 can choose the wrong magnetic order, or give one to a crystal that really has none."], "structure": {"cell": {"a": 9.301, "b": 6.258, "c": 8.145, "beta": 108.22}, "sites": [["Cu", "2a", 0, 0, 0], ["Cu", "4i", 0.4149, 0, 0.138], ["Te", "4i", 0.1603, 0, 0.7359], ["Br", "4i", 0.2883, 0, 0.3613], ["O", "4i", 0.3601, 0, 0.871], ["O", "8j", 0.0833, 0.1961, 0.8682]], "relaxed_in": "r²SCAN+U+rVV10 (U = 3 eV on Cu)", "starting_structure": "a measured one from the Crystallography Open Database"}, "ground_state": {"method": "r²SCAN+U+rVV10", "program": "dft", "energy_above_hull_meV_per_atom": 12, "magnetic_order": "antiferromagnetic"}, "notes_on_the_results": {"notes": ["The anisotropy is not settled, since second variation couldn't be solved, and self-consistent runs alone aren't made for an order of so low a symmetry. The finest k-mesh has 24 points, with a smearing of 0.05 eV."]}, "run_times": {"this_calculation": ["r²SCAN single point with force-theorem magnetic anisotropy, stopped by an error (26 atoms, 24 k-points, spin-polarised): 55 s on 16 vCPUs (AMD EPYC).", "r²SCAN single point (26 atoms, 24 k-points, spin-polarised): 20 s on 16 vCPUs (AMD EPYC).", "pymatgen, Ewald sums of magnetic dipoles: 1 s on 4 vCPUs (Intel Xeon).", "Together these used 20 vCPU-minutes."]}}